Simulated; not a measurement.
{"formula": "Rb3GdF6", "space_group": "C2", "property": "electric field gradients and quadrupole couplings", "method": {"name": "r²SCAN", "program": "dft", "known_error": "In our tests on 74 crystals, none a known magnet or with a U, 83 quadrupole couplings lay typically 10% from the measured ones, but small ones can be far off, and in four salts with nearly degenerate d orbitals Fe's Mössbauer splittings were mostly 1.6 to 3 times too large."}, "notes": ["The gradients are for atoms at rest. Vzz is the tensor's principal value of largest size. A coupling is the size of eQVzz/h, for the isotope's tabulated quadrupole moment Q (Stone, IAEA, INDC(NDS)-0833, 2021). A site's number counts its element's sites in the structure's order.", "Spin–orbit coupling is left out, which can move the gradients at and beside Gd. In our tests it moved some heavy elements' by next to nothing, and Bi's in Bi₂Se₃ by over half.", "The gradient at Gd is less sure than the known error says: in our tests on three metals, Gd's was 0.4 to 1.6 times the measured one.", "The gradients are those of the magnetic state, whose order, uneven filling of the orbitals or slight distortion can give a site a gradient or an asymmetry that the structure's symmetry forbids. Where it makes a site's atoms differ, the largest is given. An NQR line leaves out the hyperfine field of that order, which would split it.", "The remaining notes are on the crystal's structure and ground state.", "The gap of a halide in r²SCAN is typically 25 to 35% too narrow, by our tests.", "r²SCAN can choose the wrong magnetic order, or give one to a crystal that really has none."], "caution": "Some of these results are doubtful; see the notes after them.", "structure": {"cell": {"a": 11.445, "b": 6.678, "c": 6.781, "beta": 124.28}, "sites": [["Rb", "2a", 0, 0, 0], ["Rb", "4c", 0.2465, 0.9857, 0.7262], ["Gd", "2b", 0, 0.5034, 0.5], ["F", "4c", 0.0681, 0.2651, 0.3577], ["F", "4c", 0.0712, 0.7259, 0.3454], ["F", "4c", 0.2149, 0.5374, 0.8331]], "relaxed_in": "r²SCAN", "starting_structure": "a calculated one from the Alexandria database"}, "values": {"sites": {"Rb1": {"Vzz_1e21_V_per_m2": -3.16, "asymmetry": 0.06, "Vzz_axis": "at 44° to its shortest bond (to F)", "isotope": "87Rb", "quadrupole_coupling_size_MHz": 10.2, "highest_NQR_line_MHz": 5.1}, "Rb2": {"Vzz_1e21_V_per_m2": 3.51, "asymmetry": 0.94, "Vzz_axis": "at 90° to its shortest bond (to F)", "isotope": "87Rb", "quadrupole_coupling_size_MHz": 11.3, "highest_NQR_line_MHz": 6.44}, "Gd": {"Vzz_1e21_V_per_m2": -3.8, "asymmetry": 0.3, "isotope": "155Gd", "quadrupole_coupling_size_MHz": 117, "highest_NQR_line_MHz": 59.2}, "F1": {"Vzz_1e21_V_per_m2": -0.31, "asymmetry": 0.79}, "F2": {"Vzz_1e21_V_per_m2": -0.94, "asymmetry": 0.47}, "F3": {"Vzz_1e21_V_per_m2": -0.74, "asymmetry": 0.84}}}, "ground_state": {"method": "r²SCAN", "program": "dft", "energy_above_hull_meV_per_atom": 30, "magnetic_order": "ferromagnetic", "kind_of_order_is_decided_in_this_method": false}, "notes_on_the_results": {"notes": ["Where the asymmetry is near 1, Vzz's sign and axis say little.", "The remaining notes are on the crystal's structure and ground state.", "Another structure of this formula, one built by analogy in space group P2_1/c, lies 8 meV per atom below the crystal.", "The magnetic order is undecided, since the lowest states are too close to rank with confidence.", "The gap depends on the order: in r²SCAN and on the same k-points, another state, with opposed spins and no net moment, has a gap that is 0.05 eV wider."]}, "run_times": {"this_property": ["r²SCAN single point with electric field gradients (10 atoms, 196 k-points, spin-polarised): 38 s on 16 vCPUs (Intel Xeon)."]}}